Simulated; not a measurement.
{"material": "amorphous Ge₄₁As₂₀Sb₈Te₃₁", "nominal_atomic_percent": {"As": 20.0, "Ge": 41.0, "Sb": 8.0, "Te": 31.0}, "how_its_cells_were_made": "A learned potential (a NEP) cooled 6 melts of about 100 atoms (starting temperature 1200 K) at 0.7 K/ps, under 0.3 GPa, and another, PET-MAD, annealed them. VASP, in r²SCAN+rVV10 without spin, then relaxed each glass's atoms and volume at 0 K. The melts were cooled under a load, which was chosen to bring six trial glasses near their measured densities. So fast a quench leaves more disorder than a real glass has, and the composition may really crystallise or unmix.", "cell": "Number 2 of 6. One cell's values scatter about the glass's.", "atoms_in_the_cell": {"As": 20, "Ge": 41, "Sb": 8, "Te": 31}, "structure": {"method": "A learned potential's quench, last relaxed in r²SCAN+rVV10 by our DFT code.", "cubic_cell_side_angstrom": 14.199, "positions_angstrom": {"As": [[10.19, 10.81, 4.36], [11.43, 10.78, 11.41], [3.9, 0.98, 12.11], [12.8, 13.05, 4.75], [10.06, 7.19, 10.68], [4.36, 9.41, 0.6], [10.33, 12.94, 11.47], [2.02, 6.35, 10.54], [0.35, 13.01, 12.39], [6.74, 12.88, 12.81], [10.6, 13.47, 13.85], [7.65, 0.99, 7.27], [4.94, 6.75, 4.76], [4.1, 7.74, 7.82], [9.82, 14.05, 7.3], [3.54, 4.44, 10.33], [7.42, 9.94, 10.07], [4.54, 5.73, 2.52], [6.48, 2.15, 0.75], [1.71, 7.01, 8.1]], "Ge": [[11.33, 11.06, 8.95], [6.56, 6.44, 1.27], [0.83, 11.51, 8.78], [9.39, 9.46, 11.36], [0.98, 8.23, 2.34], [6.82, 11.84, 5.02], [1.76, 0.17, 6.4], [12.51, 14.11, 10.94], [14.13, 5.76, 5.22], [6.28, 8.26, 13.8], [5.87, 13.58, 6.5], [1.94, 14.01, 0.05], [12.98, 3.64, 10.83], [8.33, 2.09, 5.22], [7.65, 4.35, 0.52], [9.1, 11.91, 8.3], [12.22, 9.11, 7.8], [7.35, 1.08, 12.87], [4.64, 4.57, 5.91], [0.51, 3.65, 0.05], [8.65, 10.7, 6.22], [6.12, 8.2, 11.32], [10.43, 13.18, 5.04], [3.81, 10.98, 2.54], [8.44, 12.18, 0.22], [1.06, 10.68, 12.85], [12.0, 1.98, 7.41], [0.29, 9.05, 8.92], [11.1, 3.08, 0.04], [0.49, 10.32, 1.08], [9.78, 1.45, 12.88], [4.78, 5.39, 8.36], [4.38, 13.21, 13.66], [3.12, 7.42, 1.41], [4.66, 5.07, 12.62], [7.74, 6.4, 10.7], [4.39, 2.79, 13.77], [12.45, 13.04, 2.16], [1.74, 3.95, 7.99], [7.26, 12.48, 10.09], [7.54, 12.53, 2.68]], "Sb": [[3.68, 10.87, 12.36], [10.33, 7.16, 8.03], [3.64, 8.49, 10.33], [7.58, 6.19, 5.02], [2.37, 12.88, 10.56], [12.91, 13.12, 8.46], [12.66, 9.83, 5.18], [12.72, 7.1, 1.82]], "Te": [[9.18, 0.47, 3.18], [13.73, 4.61, 2.79], [5.0, 10.09, 4.72], [10.39, 3.55, 5.88], [9.85, 4.29, 1.96], [1.41, 8.02, 4.9], [5.05, 12.06, 8.47], [6.01, 1.62, 10.69], [5.07, 13.38, 2.18], [14.1, 8.66, 11.54], [11.65, 7.29, 4.47], [13.21, 4.62, 8.24], [12.11, 10.31, 1.37], [8.4, 4.41, 12.24], [10.82, 2.05, 10.37], [4.04, 0.87, 5.31], [12.19, 5.11, 12.87], [2.3, 5.98, 13.58], [2.19, 3.84, 5.27], [7.38, 5.02, 8.49], [8.24, 7.73, 2.78], [7.83, 8.36, 7.06], [8.71, 9.45, 14.04], [1.84, 11.77, 6.37], [0.98, 2.51, 11.73], [1.06, 12.66, 2.23], [12.99, 1.45, 0.74], [13.82, 1.22, 5.06], [1.6, 1.32, 8.73], [6.36, 3.32, 4.06], [2.52, 2.22, 1.38]]}}, "density": {"method": "The volume that VASP's r²SCAN+rVV10 gave after the learned potential's quench.", "known_error": "It was about 4% under the measured density in 32 chalcogenide glasses and films.", "g_per_cm3": 5.46}, "thermal_conductivity": {"method": "Calculated by the harmonic theory of Allen and Feldman, in r²SCAN+rVV10 without spin, by our plane-wave PAW DFT code. That relaxed the cell's atoms again at its volume, to 0.003 eV/Å, and found its force constants by perturbation theory, at 300 eV and Γ. They were interpolated to 4×4×4 wavevectors. The long-ranged forces of the Born charges are left out in this cell, where the filled and empty levels at that k-point, which may be a defect's, lie within 0.5 eV, and the levels there are smeared by 0.05 eV. A mode's diffusivity sums its couplings to the others by the heat flux, and we gave that sum's delta function a Gaussian's standard deviation of 0.39 meV, which is four spacings of the lower half of the modes. The modes have Bose–Einstein statistics, and the structure is frozen at every temperature. Anharmonicity, the long free paths of sound waves, any electrons' heat and a film's interfaces are left out.", "known_error": "It usually reads low, and it failed its check on changes. For about 35 chalcogenide glasses and films at room temperature, it gave a median of about 0.75 of the measured value, and 0.6 to 1.15 for eight in ten. Most bulk selenides read about 0.7, as did Ge₂Sb₂Te₅, the best-measured film, while one laboratory's films and two Te-rich glasses mostly read high. It followed the changes among bulk Ge–Ga–Se glasses, but among like tellurides it did worse than assuming none. Other temperatures are unchecked, and many such glasses soften or crystallise below 600 K.", "cautions": ["Some of these results are doubtful; see the notes after them."], "at_300_k_w_per_m_k": 0.179, "along_x_y_and_z_at_300_k_w_per_m_k": [0.182, 0.17, 0.186], "by_temperature_w_per_m_k": {"100 K": 0.163, "150 K": 0.172, "200 K": 0.176, "250 K": 0.178, "300 K": 0.179, "400 K": 0.18, "500 K": 0.181, "600 K": 0.181}, "notes_on_the_results": {"cautions": ["In this cell, some interpolated modes away from Γ are imaginary, and are left out."]}}, "run_times": ["r²SCAN+rVV10 relaxation, perturbation theory and Allen–Feldman sums in our DFT code (100 atoms): 637 s on 16 vCPUs (AMD EPYC)."]}